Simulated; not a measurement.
{"material": "amorphous SiO₂/largely crystalline HfO₂ with an oxide layer of 50% In and 50% Li", "family": "dipole layers between amorphous silica and largely crystalline hafnia", "design": {"dopant": "Li", "codopant": "In", "share": 50}, "added_cations_1e14_per_cm2": {"In": 3.63, "Li": 3.63}, "method": "Learned potentials made this structure. NEP89 quenched the two films, and PET-MAD relaxed them, and then, with every mass set to 25 u, melted the middle of the stack at 5000 K, held it at 3200 K for 4.5 ps, cooled it to 1400 K in 9 ps and then to 100 K, and relaxed it. r²SCAN at 500 eV (PAW, Γ point, dipole correction) then relaxed it for up to 12 steps, towards 0.12 eV/Å. Atoms tagged 0 stayed where the potentials put them, and those tagged 2 moved as one body. The undoped stacks' and crystalline oxides' values were calculated beforehand in the DFT code, with the same PAW files. A threshold shift is the vacuum step of a blank, which is the same stack with a layer of HfO₂, less this stack's.", "check_against_measurements": "This method missed its check: for six elements, differences between mean shifts were 0.32 V off, where 0.25 was allowed and predicting no change gives 0.44. That supports a large change's direction, and not its size. The other quantities are unchecked. No measured shift was compared for In. No measured shift was compared for Li.", "limits": "There is no silicon channel, gate metal or fixed charge, and the layer was put at the interface by hand. The potentials have no explicit long-range electrostatics. PET-MAD's energies favour large dipoles more than r²SCAN's do, so it probably exaggerates differences between layers. The slab's free faces can set its gap. The melt's height is fixed by an assumed volume for each oxide, which the added thickness mostly repeats.", "note": "This is one small glass. Its step scatters from glass to glass by 0.6 to 1.2 V, depending on the layer, so only the mean of many is a prediction. A state's shares are as the DFT code divides it among the atoms, and another division would give other shares.", "zero_of_the_shifts": "The blank only adds HfO₂ to HfO₂, which should shift nothing, yet its vacuum step lies 0.26 ± 0.05 V from that of the stack with no layer, for an unknown cause. So the zero of these shifts is unsure by about that much, and those from the blank were mostly more negative than the measured ones.", "threshold_shift_of_all_cells_V": {"mean": -0.662, "standard_error": 0.074, "cells": 127, "mean_from_the_stack_with_no_layer": -0.394}, "r2SCAN": {"vacuum_step_hafnia_less_silica_eV": -0.829, "slab_gap_eV": 3.8, "highest_filled_state_shares": {"Si": 0.0, "O": 0.96, "Hf": 0.04, "Li": 0.0, "In": 0.0}, "lowest_empty_state_shares": {"Si": 0.03, "O": 0.57, "Hf": 0.09, "Li": 0.03, "In": 0.27}, "threshold_shift_V": -0.133, "largest_force_left_eV_per_angstrom": 0.107, "dopants": {"In": {"effective_coordination_number": 4.16, "oxygen_bond_angstrom": 2.085, "share_of_its_oxygens_on_Si": 0.59, "share_of_its_oxygens_on_Hf": 0.53}, "Li": {"effective_coordination_number": 3.19, "oxygen_bond_angstrom": 2.003, "share_of_its_oxygens_on_Si": 0.73, "share_of_its_oxygens_on_Hf": 0.4}}, "Si_O_Si_bridges": 42, "oxygens_on_one_Si": 14, "O_O_bonds": 0}, "structure_from_the_learned_potentials": {"cell_angstrom": [10.5, 10.5, 28.0], "elements": "Si O Si O O Si Si O Si O O O O Si O Si O O O O Si O Si O O Si Si Si O O O O Si O O Si O O O Si O O O Si O Si O O O O O O O Si Si O O O O O O O Si Si Si O Si O O Si O O Hf Hf Hf Hf Hf O O O Hf Hf O Hf Hf O O O O O O Hf O O O O O O Hf Hf O Hf O O O O O O Hf O O O Hf O Hf O Hf Hf O O O O O Hf O Hf O O O O O Hf Hf O Hf Hf O O O O O O O O O Li In Li O O In O O O Li In In Li O O", "tags": "1111001010010000000001011110000101010010101000101011001100011111111100112221222221112211211212121111121211121212221211212212121212211221211121221111111111111111", "positions_angstrom": [[7.957, 5.225, 8.636], [2.719, 1.563, 12.196], [0.076, 4.721, 13.356], [7.117, 6.388, 16.855], [0.617, 8.298, 5.688], [5.634, 7.336, 8.368], [6.047, 4.462, 13.339], [6.863, 6.361, 8.818], [9.005, 10.097, 11.263], [8.092, 10.269, 7.764], [0.619, 5.64, 5.824], [4.813, 7.903, 9.666], [3.835, 1.949, 5.198], [0.667, 4.243, 6.654], [4.625, 6.351, 7.542], [8.202, 0.136, 6.17], [4.425, 3.103, 7.439], [7.179, 9.641, 5.358], [0.771, 4.534, 8.252], [8.822, 2.155, 8.398], [4.677, 1.736, 8.277], [5.783, 6.065, 13.308], [8.435, 2.931, 7.031], [2.125, 8.674, 9.601], [6.799, 4.079, 14.754], [1.473, 6.662, 11.716], [3.061, 0.872, 10.786], [1.352, 7.004, 6.284], [7.817, 1.752, 6.047], [5.42, 7.312, 5.196], [9.778, 3.491, 6.331], [10.071, 9.47, 10.17], [3.579, 0.453, 5.84], [7.063, 3.952, 12.182], [2.006, 3.444, 6.221], [3.476, 8.424, 10.442], [9.753, 10.49, 5.689], [1.272, 7.04, 7.917], [2.986, 7.245, 11.489], [5.799, 8.831, 5.762], [3.841, 9.909, 11.035], [2.869, 7.014, 5.735], [0.047, 3.411, 14.259], [7.788, 0.97, 8.813], [6.238, 1.427, 8.601], [0.658, 9.84, 6.186], [8.218, 4.342, 9.942], [2.009, 0.063, 5.631], [9.311, 6.101, 8.364], [0.725, 9.852, 7.794], [8.018, 0.614, 10.371], [7.809, 9.226, 11.926], [3.978, 0.544, 7.419], [3.627, 3.347, 6.043], [0.275, 7.459, 14.144], [1.624, 0.633, 10.027], [5.976, 8.555, 7.355], [4.214, 4.76, 5.444], [7.401, 4.099, 7.554], [9.994, 6.012, 14.185], [9.7, 8.51, 14.781], [3.985, 1.748, 9.763], [8.293, 4.76, 11.491], [0.379, 6.008, 8.793], [0.837, 2.72, 15.621], [4.591, 3.777, 13.333], [0.968, 9.791, 9.384], [8.264, 6.341, 11.652], [4.566, 9.791, 5.28], [4.319, 6.324, 5.94], [9.716, 4.246, 12.077], [0.732, 6.228, 10.345], [7.056, 4.342, 21.272], [9.643, 2.588, 22.37], [4.393, 9.591, 22.363], [2.697, 4.418, 16.907], [9.645, 9.588, 22.368], [8.496, 0.842, 22.796], [5.647, 6.089, 20.787], [2.925, 6.09, 20.983], [1.809, 4.342, 21.274], [5.716, 9.553, 18.709], [6.824, 4.356, 19.144], [0.182, 2.878, 18.46], [9.642, 6.087, 22.37], [5.687, 4.344, 22.747], [1.656, 7.476, 14.915], [1.703, 4.278, 19.068], [0.436, 7.843, 22.737], [4.115, 8.931, 17.782], [7.073, 8.436, 14.704], [1.809, 7.842, 21.267], [1.799, 0.627, 19.126], [8.495, 4.342, 22.798], [5.455, 0.596, 13.385], [0.436, 4.337, 22.744], [9.459, 6.971, 17.702], [9.742, 1.067, 18.805], [3.07, 7.841, 16.268], [3.011, 0.53, 17.376], [3.878, 5.822, 15.773], [7.058, 7.836, 21.268], [2.191, 6.32, 17.458], [2.922, 2.593, 20.987], [4.572, 0.905, 18.588], [4.562, 3.776, 17.52], [7.016, 7.851, 19.137], [0.398, 2.584, 20.788], [5.801, 2.585, 18.622], [8.177, 6.087, 20.977], [7.005, 0.771, 19.108], [5.644, 2.599, 20.787], [7.06, 0.841, 21.269], [2.922, 9.592, 20.975], [0.435, 9.723, 18.623], [5.685, 0.843, 22.735], [8.3, 0.891, 17.353], [5.763, 10.095, 15.021], [8.496, 7.834, 22.796], [9.516, 4.59, 18.82], [8.172, 2.593, 20.982], [3.246, 7.845, 22.794], [9.386, 9.581, 17.242], [4.393, 2.593, 22.373], [1.17, 7.909, 19.212], [1.807, 0.841, 21.269], [0.656, 4.216, 16.695], [3.246, 0.84, 22.794], [1.014, 1.211, 14.797], [0.395, 9.592, 20.783], [5.687, 7.842, 22.74], [8.217, 8.171, 16.364], [7.908, 5.971, 18.674], [3.245, 4.344, 22.804], [4.394, 6.092, 22.373], [0.584, 6.063, 18.604], [5.645, 9.587, 20.78], [4.355, 8.719, 15.063], [7.064, 2.481, 17.129], [4.251, 0.921, 15.786], [0.402, 6.086, 20.79], [9.822, 2.207, 16.541], [0.436, 0.836, 22.742], [8.169, 9.588, 20.986], [7.953, 0.661, 15.246], [6.333, 0.181, 11.791], [3.815, 1.958, 13.949], [0.862, 1.626, 12.725], [0.575, 7.749, 12.548], [6.813, 9.648, 16.985], [9.78, 0.154, 14.478], [2.447, 3.404, 15.085], [1.737, 9.493, 16.99], [1.522, 5.324, 12.718], [8.013, 2.801, 15.391], [7.199, 7.492, 12.881], [5.726, 5.032, 16.179], [3.329, 5.154, 13.872], [9.853, 0.381, 12.403], [1.837, 2.22, 17.143]]}, "structure_after_r2SCAN": {"cell_angstrom": [10.5, 10.5, 28.0], "elements": "Si O Si O O Si Si O Si O O O O Si O Si O O O O Si O Si O O Si Si Si O O O O Si O O Si O O O Si O O O Si O Si O O O O O O O Si Si O O O O O O O Si Si Si O Si O O Si O O Hf Hf Hf Hf Hf O O O Hf Hf O Hf Hf O O O O O O Hf O O O O O O Hf Hf O Hf O O O O O O Hf O O O Hf O Hf O Hf Hf O O O O O Hf O Hf O O O O O Hf Hf O Hf Hf O O O O O O O O O Li In Li O O In O O O Li In In Li O O", "tags": "1111001010010000000001011110000101010010101000101011001100011111111100112221222221112211211212121111121211121212221211212212121212211221211121221111111111111111", "positions_angstrom": [[7.979, 5.246, 8.608], [2.784, 1.57, 12.179], [0.184, 4.683, 13.32], [7.347, 6.334, 16.785], [0.617, 8.298, 5.688], [5.634, 7.336, 8.368], [6.168, 4.409, 13.258], [6.863, 6.361, 8.818], [9.084, 10.105, 11.257], [8.092, 10.269, 7.764], [0.619, 5.64, 5.824], [4.848, 7.924, 9.661], [3.835, 1.949, 5.198], [0.667, 4.243, 6.654], [4.625, 6.351, 7.542], [8.202, 0.136, 6.17], [4.425, 3.103, 7.439], [7.179, 9.641, 5.358], [0.771, 4.534, 8.252], [8.822, 2.155, 8.398], [4.677, 1.736, 8.277], [5.952, 6.017, 13.29], [8.435, 2.931, 7.031], [2.166, 8.674, 9.563], [6.942, 3.987, 14.649], [1.535, 6.631, 11.672], [3.089, 0.87, 10.773], [1.352, 7.004, 6.284], [7.817, 1.752, 6.047], [5.42, 7.312, 5.196], [9.778, 3.491, 6.331], [10.121, 9.454, 10.162], [3.579, 0.453, 5.84], [7.14, 3.908, 12.063], [2.006, 3.444, 6.221], [3.503, 8.427, 10.423], [9.753, 10.49, 5.689], [1.272, 7.04, 7.917], [3.038, 7.214, 11.428], [5.799, 8.831, 5.762], [3.849, 9.905, 11.028], [2.869, 7.014, 5.735], [0.237, 3.365, 14.206], [7.788, 0.97, 8.813], [6.238, 1.427, 8.601], [0.658, 9.84, 6.186], [8.35, 4.359, 9.884], [2.009, 0.063, 5.631], [9.316, 6.138, 8.306], [0.725, 9.852, 7.794], [8.058, 0.596, 10.363], [7.915, 9.216, 11.933], [3.978, 0.544, 7.419], [3.627, 3.347, 6.043], [0.429, 7.416, 14.128], [1.655, 0.636, 10.009], [5.976, 8.555, 7.355], [4.214, 4.76, 5.444], [7.401, 4.099, 7.554], [10.129, 5.973, 14.17], [9.882, 8.484, 14.77], [3.997, 1.758, 9.756], [8.392, 4.732, 11.445], [0.373, 6.012, 8.78], [1.05, 2.7, 15.575], [4.714, 3.726, 13.235], [1.004, 9.79, 9.374], [8.383, 6.312, 11.616], [4.566, 9.791, 5.28], [4.319, 6.324, 5.94], [9.782, 4.189, 12.079], [0.737, 6.221, 10.329], [7.315, 4.317, 21.192], [9.903, 2.564, 22.29], [4.652, 9.566, 22.283], [2.93, 4.388, 16.853], [9.905, 9.564, 22.288], [8.756, 0.818, 22.716], [5.906, 6.065, 20.707], [3.184, 6.066, 20.903], [2.069, 4.317, 21.194], [5.937, 9.536, 18.636], [7.066, 4.318, 19.061], [0.428, 2.851, 18.414], [9.902, 6.063, 22.29], [5.946, 4.32, 22.666], [1.824, 7.416, 14.873], [1.955, 4.252, 18.992], [0.696, 7.819, 22.656], [4.347, 8.887, 17.7], [7.258, 8.406, 14.688], [2.069, 7.817, 21.186], [2.04, 0.598, 19.05], [8.754, 4.317, 22.718], [5.623, 0.574, 13.329], [0.695, 4.312, 22.664], [9.689, 6.938, 17.643], [9.986, 1.044, 18.748], [3.283, 7.808, 16.186], [3.239, 0.496, 17.318], [4.088, 5.786, 15.694], [7.318, 7.812, 21.188], [2.429, 6.291, 17.398], [3.182, 2.569, 20.906], [4.815, 0.869, 18.511], [4.795, 3.741, 17.445], [7.276, 7.839, 19.04], [0.657, 2.559, 20.708], [6.04, 2.564, 18.54], [8.436, 6.063, 20.896], [7.252, 0.752, 19.036], [5.903, 2.575, 20.707], [7.319, 0.817, 21.188], [3.182, 9.568, 20.895], [0.67, 9.689, 18.55], [5.945, 0.818, 22.655], [8.536, 0.873, 17.302], [5.942, 10.068, 14.956], [8.756, 7.81, 22.716], [9.761, 4.551, 18.768], [8.431, 2.569, 20.902], [3.505, 7.821, 22.713], [9.594, 9.55, 17.21], [4.652, 2.568, 22.293], [1.412, 7.884, 19.133], [2.066, 0.817, 21.189], [0.882, 4.189, 16.633], [3.505, 0.815, 22.714], [1.246, 1.188, 14.742], [0.654, 9.568, 20.702], [5.946, 7.817, 22.659], [8.4, 8.151, 16.346], [8.146, 5.932, 18.605], [3.505, 4.32, 22.723], [4.654, 6.067, 22.292], [0.82, 6.041, 18.528], [5.905, 9.563, 20.7], [4.524, 8.704, 14.953], [7.285, 2.453, 17.04], [4.462, 0.908, 15.731], [0.661, 6.062, 20.709], [10.067, 2.166, 16.482], [0.696, 0.812, 22.662], [8.428, 9.564, 20.906], [8.179, 0.64, 15.191], [6.492, 0.184, 11.755], [3.955, 1.906, 13.892], [0.949, 1.702, 12.698], [0.679, 7.724, 12.531], [7.018, 9.657, 16.915], [10.007, 0.126, 14.447], [2.646, 3.39, 15.015], [1.963, 9.47, 16.915], [1.606, 5.28, 12.647], [8.159, 2.707, 15.272], [7.356, 7.457, 12.877], [5.946, 5.012, 16.087], [3.406, 4.994, 13.847], [9.947, 0.411, 12.37], [2.079, 2.199, 17.08]]}, "run_times": ["melt and quench of 2 cells with the learned potential PET-MAD, 64 runs (160 atoms): 4,083 to 8,524 s each on 4 vCPUs (AMD EPYC).", "r²SCAN relaxation, 127 runs (160 atoms): 105 to 904 s each on 16 vCPUs (AMD EPYC, Intel Xeon).", "HSE06 single point, 4 runs (160 atoms): 442 to 1,433 s each on 16 vCPUs (AMD EPYC, Intel Xeon)."]}